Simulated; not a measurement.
{"formula": "Rb4UNp3S8", "space_group": "R-3m", "property": "electric field gradients and quadrupole couplings", "method": {"name": "r²SCAN+rVV10", "program": "dft", "known_error": "These runs use the DFT code's usual PAW data, as the ground state did."}, "notes": ["The gradients are for atoms at rest. Vzz is the tensor's principal value of largest size. A coupling is the size of eQVzz/h, for the isotope's tabulated quadrupole moment Q (Stone, IAEA, INDC(NDS)-0833, 2021). A site's number counts its element's sites in the structure's order.", "Spin–orbit coupling is left out, which can move the gradients at and beside U and Np. In our tests it moved some heavy elements' by next to nothing, and Bi's in Bi₂Se₃ by over half.", "The gradients are those of the magnetic state, whose order, uneven filling of the orbitals or slight distortion can give a site a gradient or an asymmetry that the structure's symmetry forbids. Where it makes a site's atoms differ, the largest is given. An NQR line leaves out the hyperfine field of that order, which would split it.", "The remaining notes are on the crystal's structure and ground state.", "A partly filled 5f shell has several states in r²SCAN, and a calculation can end in one that is up to 0.1 eV per atom above the lowest, with another gap and another ranking of the magnetic orders.", "The ground state's moments on uranium and neptunium are the spins alone, without the orbital moments that spin–orbit coupling brings. The real moments on uranium and neptunium, and their order, may be quite different, or they may vanish.", "r²SCAN puts the filled 5f levels of uranium and neptunium too high and the empty ones too low, which can close a gap.", "r²SCAN+rVV10 can give a metal moments that are too large, or that the real one lacks, and can choose the wrong order."], "caution": "Some of these results are doubtful; see the notes after them.", "structure": {"cell": {"a": 8.314, "c": 22.866}, "sites": [["Rb", "3a", 0, 0, 0], ["Rb", "9e", 0.5, 0, 0], ["U", "3b", 0, 0, 0.5], ["Np", "9d", 0.5, 0, 0.5], ["S", "6c", 0, 0, 0.2327], ["S", "18h", 0.1658, 0.8342, 0.5659]], "relaxed_in": "r²SCAN+rVV10", "starting_structure": "a calculated one from the Alexandria database"}, "values": {"sites": {"Rb1": {"Vzz_1e21_V_per_m2": -5.73, "asymmetry": 0.0, "Vzz_axis": "along c", "isotope": "87Rb", "quadrupole_coupling_size_MHz": 18.5, "highest_NQR_line_MHz": 9.25}, "Rb2": {"Vzz_1e21_V_per_m2": -5.78, "asymmetry": 0.03, "Vzz_axis": "along c", "isotope": "87Rb", "quadrupole_coupling_size_MHz": 18.7, "highest_NQR_line_MHz": 9.33}, "U": {"Vzz_1e21_V_per_m2": null}, "Np": {"Vzz_1e21_V_per_m2": null}, "S1": {"Vzz_1e21_V_per_m2": 0.08, "asymmetry": 0.0, "isotope": "33S", "quadrupole_coupling_size_MHz": 0.142, "highest_NQR_line_MHz": 0.071}, "S2": {"Vzz_1e21_V_per_m2": 0.09, "asymmetry": 0.12, "isotope": "33S", "quadrupole_coupling_size_MHz": 0.157, "highest_NQR_line_MHz": 0.079}}}, "ground_state": {"method": "r²SCAN+rVV10", "program": "dft", "energy_above_hull_meV_per_atom": 0, "magnetic_order": "antiferromagnetic"}, "notes_on_the_results": {"notes": ["In 10²¹ V/m², Vzz comes out as +9.85 (asymmetry 0.00) at U and +15.0 (asymmetry 0.04) at Np. That isn't given as a value, since the f shell may be partly filled, and this calculation can't be relied on for which of its orbitals are filled.", "At S1 and S2, a coarser mesh of k-points may change the gradient by up to a quarter, or by 0.04 × 10²¹ V/m² where it is small.", "The remaining notes are on the crystal's structure and ground state.", "The ground state's bands, in r²SCAN+rVV10, touch or overlap only slightly, and that functional can close a real gap."]}, "run_times": {"this_property": ["r²SCAN+rVV10 single point with electric field gradients, 3 runs (32 atoms, 196 k-points, spin-polarised): 3.1 to 4.5 min each on 16 vCPUs (Intel Xeon), summing to 11 min.", "r²SCAN+rVV10 search for the lowest filling of the orbitals with electric field gradients (32 atoms, 196 k-points, spin-polarised): 20 min on 60 vCPUs (Intel Xeon).", "r²SCAN+rVV10 single point with electric field gradients on a coarser k-mesh as a check, 3 runs (32 atoms, 64 k-points, spin-polarised): 5.7 to 9.6 min each on 4 vCPUs (Intel Xeon), summing to 21 min.", "r²SCAN+rVV10 search for the lowest filling of the orbitals with electric field gradients on a coarser k-mesh as a check (32 atoms, 64 k-points, spin-polarised): 87 min on 4 vCPUs (Intel Xeon).", "Together these used 30 vCPU-hours."]}}